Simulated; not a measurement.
{"formula": "HgAsS2Br", "space_group": "P2_1/m", "property": "orbital make-up of the electronic states", "method": {"name": "r²SCAN+rVV10, with Löwdin's projections of the states", "program": "our DFT code", "known_error": "In our tests on 61 crystals, our DFT code and VASP agreed within 0.05 eV on a centre and 1 point on a share nine times in ten, but another choice of orbitals often changes a share by 10 to 60% of itself, and typically moves a centre by 0.1 eV, or by 0.3 for an early metal's d and 0.7 for a metal's p."}, "notes": ["Our DFT code projects the states on free atoms' orbitals, made orthogonal by Löwdin's method, and our own script averages over energy, so counts and shares are approximate.", "A shell's centre is the mean energy of the middle 80% of its filled states, over all its element's atoms, and its marks are the means around their 10% and 90% points. Its count includes its share of the bonds, so a formally empty shell has one too.", "Energies are from the valence-band top, and states are counted down to −17 eV. A shell may have gaps between its marks, so its centre is a mean and needn't be a level. Weight in a distant band can pull a mark far out, and the centre too.", "The shares of the highest filled and the lowest empty state are means over any states that are degenerate with them. Those within 0.3 eV can differ, since a flatter band nearby can outweigh that state.", "The rest of the states lies in shells that aren't named, such as most elements' outer s, or in no orbital, as between the atoms. Most metals' empty p shells aren't projected on, so their neighbours' counts and shares take in part of that weight.", "These states are calculated without spin–orbit coupling, which would split Br 4p and Hg 5d.", "The remaining notes are on the crystal's structure and ground state.", "The gap in r²SCAN+rVV10 is typically 20 to 30% too narrow, by our tests."], "structure": {"cell": {"a": 6.148, "b": 5.171, "c": 8.371, "beta": 99.96}, "sites": [["Hg", "2e", 0.2328, 0.25, 0.4865], ["As", "2e", 0.1453, 0.25, 0.9151], ["S", "2e", 0.8415, 0.25, 0.0262], ["S", "2e", 0.9598, 0.25, 0.657], ["Br", "2e", 0.5137, 0.25, 0.3035]], "relaxed_in": "r²SCAN+rVV10", "starting_structure": "a calculated one from the Alexandria database"}, "values": {"filled_shells": {"Hg 5d": {"electrons_per_atom": 9.9, "centre_eV": -6.55, "lower_mark_eV": -7.1, "upper_mark_eV": -5.5}, "As 4s": {"electrons_per_atom": 1.8, "centre_eV": -10.12, "lower_mark_eV": -15.0, "upper_mark_eV": -2.2}, "As 4p": {"electrons_per_atom": 2.7, "centre_eV": null, "lower_mark_eV": null, "upper_mark_eV": -1.3}, "S 3p": {"electrons_per_atom": 4.5, "centre_eV": -2.59, "lower_mark_eV": null, "upper_mark_eV": -0.6}, "Br 4p": {"electrons_per_atom": 5.5, "centre_eV": -2.44, "lower_mark_eV": -4.9, "upper_mark_eV": -1.3}}, "shares_within_0.3_eV_of_the_valence_band_top_percent": {"S 3p": 73, "As 4s": 10, "As 4p": 9, "Br 4p": 4, "Hg 5d": 2, "the rest": 3}, "shares_within_0.3_eV_of_the_conduction_band_bottom_percent": {"As 4p": 58, "S 3p": 21, "Br 4p": 3, "As 4s": 1, "Hg 5d": 1, "the rest": 17}, "shares_of_the_highest_filled_state_percent": {"S 3p": 70, "As 4s": 14, "As 4p": 9, "Br 4p": 5, "Hg 5d": 1, "the rest": 2}, "shares_of_the_lowest_empty_state_percent": {"As 4p": 67, "S 3p": 11, "Br 4p": 3, "Hg 5d": 1, "the rest": 19}}, "ground_state": {"method": "r²SCAN+rVV10", "program": "our DFT code", "energy_above_hull_meV_per_atom": 54, "magnetic_order": "none"}, "notes_on_the_results": {"notes": ["Part of As 4p lies far down, among the s bands, which pull its lower mark down to −12.2 eV, and can pull its centre too, which comes out at −4.43 eV, so neither is given as a value.", "Part of S 3p lies far down, among the s bands, which pull its lower mark down to −6.6 eV, so that isn't given as a value."]}, "run_times": {"this_property": ["Our DFT code, r²SCAN+rVV10 single point with density of states (10 atoms, 60 k-points, 693-point k-mesh for the density of states): 46 s on 16 vCPUs (Intel Xeon)."]}}